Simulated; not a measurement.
{"formula": "V2RhIr3", "space_group": "Cmmm", "property": "magnetic ordering temperature, exchange couplings and magnons", "method": {"name": "r²SCAN linear response, with a classical Monte Carlo", "program": "The DFT code and UppASD 6.0.2"}, "notes": ["The spins are turned slightly, with all the electrons free to relax, and the energy is mapped on E = −Σ J e·e over pairs of unit vectors, so a positive J favours parallel spins.", "The Curie–Weiss temperature is much rougher than an ordering temperature, and can have the wrong sign where couplings compete.", "A coupling's neighbours are the number of such pairs that an atom of its first site has, on average.", "The values leave out spin–orbit coupling.", "The remaining notes are on the crystal's structure and ground state.", "r²SCAN can give a metal moments that are too large, or that the real one lacks, and can choose the wrong order."], "caution": "Some of these results are doubtful; see the notes after them.", "structure": {"cell": {"a": 3.832, "b": 11.553, "c": 3.721}, "sites": [["V", "4i", 0, 0.3386, 0], ["Rh", "2a", 0, 0, 0], ["Ir", "2c", 0.5, 0, 0.5], ["Ir", "4j", 0, 0.1675, 0.5]], "relaxed_in": "r²SCAN", "starting_structure": "a calculated one from the Alexandria database"}, "values": {"curie_temperature_K": 115, "mean_field_temperature_K": 156, "curie_weiss_temperature_K": 156, "model_keeps_the_order": true, "magnon_bandwidth_meV": 340, "mean_spins_with_what_they_induce_μB": {"V": 0.42}, "chief_couplings": [{"pair": "V–V", "distance_Å": 2.8, "neighbours": 2, "J_meV": 9.0}, {"pair": "V–V", "distance_Å": 3.72, "neighbours": 2, "J_meV": -0.9}, {"pair": "V–V", "distance_Å": 3.72, "neighbours": 1, "J_meV": 0.0}, {"pair": "V–V", "distance_Å": 3.83, "neighbours": 2, "J_meV": 1.6}, {"pair": "V–V", "distance_Å": 4.66, "neighbours": 4, "J_meV": -1.0}, {"pair": "V–V", "distance_Å": 5.27, "neighbours": 2, "J_meV": 1.1}, {"pair": "V–V", "distance_Å": 5.34, "neighbours": 2, "J_meV": 5.4}, {"pair": "V–V", "distance_Å": 5.34, "neighbours": 4, "J_meV": 1.9}]}, "ground_state": {"method": "r²SCAN", "program": "dft", "energy_above_hull_meV_per_atom": 25, "magnetic_order": "ferromagnetic"}, "notes_on_the_results": {"notes": ["In this calculation it is a metal. The moment on Rh (0.11 μB) counts as induced, and not as a spin. Induced moments are by Hirshfeld's partitioning.", "All of one atom's couplings add up to: V +40.3 meV. The model fades them out between 12 and 24 Å, and each sum is of the faded ones, though the chief couplings are given whole.", "In the model this order is stable against every small turn, so no spiral, canting or other order lies lower.", "Moments this small change their size as they turn, which the model leaves out, so the temperatures may be wrong by a factor of two or more.", "The magnons are from linear spin-wave theory without anisotropy, and the stiffness D of ħω = Dq² is 522 meV Å², the geometric mean of three principal values that run from 170 to 1100. That is an exchange stiffness A of 2.1 pJ/m. But the long waves depend too much on distant couplings for that to be given as a value. The higher magnons would be broadened by the electrons' spin flips. The model holds these small moments at a fixed size, so its magnons may be far off.", "The response is on a k-mesh of 972 points, with a smearing of 0.1 eV.", "A metal's distant couplings converge slowly. In our test on 142 metals of up to 16 atoms, by the force theorem, a k-mesh 1.5 times as fine, with the couplings faded out by 36 Å, changed the mean-field temperature by a median 1%. It changed those stiffnesses and magnon speeds that we would give as values by a median 3%, and one in ten by over 14%, and it reversed the order's stability against small turns in 9 of the metals."]}, "run_times": {"this_property": ["r²SCAN single point (6 atoms, 200 k-points, spin-polarised, light settings): 8 s on 4 vCPUs (Intel Xeon).", "r²SCAN single point with exchange couplings (6 atoms, 972 k-points, spin-polarised): 6.7 min on 8 vCPUs (Intel Xeon).", "UppASD, classical Heisenberg Monte Carlo temperature scan with the model's ground state and spin waves (2 spins and 1,406 couplings per cell, supercells of some thousands of spins): 4.4 min on 4 vCPUs (AMD EPYC).", "Together these used 71 vCPU-minutes."]}}